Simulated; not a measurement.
{"formula": "Ca2RhNbO6", "space_group": "P2_1/c", "property": "elastic stiffness", "method": {"name": "r²SCAN, from the stresses under strains of about 1% with the atoms relaxed, at 0 K", "program": "dft", "known_error": "In our tests of r²SCAN on semiconductors and insulators without moments, the bulk modulus was typically 6% from the measured one (167 crystals), and the shear modulus 4%, mostly too high (57)."}, "notes": ["The constants are the independent ones, in Voigt's notation, with x along a and y in the plane of a and b.", "The first three moduli are a polycrystal's, as Hill's means of Reuss's and Voigt's bounds, and they give the sound speeds and the Debye temperature. The hydrostatic bulk modulus is a single crystal's, in the limit of zero pressure. The minimum conductivity is Cahill's estimate of what vibrations alone would carry in the same solid fully disordered, at high temperature, and isn't the crystal's.", "An elastically stable crystal can still have unstable vibrations.", "The remaining notes are on the crystal's structure and ground state.", "In our tests on compounds of Rh, Ir, Pd, Pt or Au with oxygen or a halogen, the gap in r²SCAN was typically 30 to 50% narrower than HSE06's, which may itself be too wide."], "values": {"bulk_modulus_GPa": 186, "shear_modulus_GPa": 88.1, "young_modulus_GPa": 228, "poisson_ratio": 0.3, "elastically_stable": true, "elastic_constants_GPa": {"C11": 278, "C12": 170, "C13": 98.7, "C22": 303, "C23": 99.3, "C33": 357, "C44": 84.1, "C55": 67.2, "C66": 125, "C15": -4.3, "C25": -9.9, "C35": 24.6, "C46": -5.7}, "density_g_per_cm3": 5.28, "hydrostatic_bulk_modulus_GPa": 185, "bulk_modulus_bounds_GPa": [185, 186], "shear_modulus_bounds_GPa": [83.1, 93.1], "universal_anisotropy_index": 0.61, "bulk_over_shear_modulus": 2.11, "young_moduli_along_x_y_z_GPa": [177, 193, 303], "linear_compressibilities_along_x_y_z_per_TPa": [1.98, 1.58, 1.84], "longitudinal_sound_speed_km_per_s": 7.58, "transverse_sound_speed_km_per_s": 4.09, "mean_sound_speed_km_per_s": 4.56, "debye_temperature_K": 598, "minimum_lattice_thermal_conductivity_W_per_m_K": 1.7}, "structure": {"cell": {"a": 5.419, "b": 5.578, "c": 9.404, "beta": 124.6}, "sites": [["Ca", "4e", 0.2341, 0.0534, 0.7476], ["Rh", "2a", 0, 0, 0], ["Nb", "2d", 0.5, 0, 0.5], ["O", "4e", 0.1598, 0.2, 0.455], ["O", "4e", 0.2523, 0.7093, 0.4504], ["O", "4e", 0.3456, 0.0276, 0.253]], "relaxed_in": "r²SCAN", "starting_structure": "a calculated one from the Alexandria database"}, "ground_state": {"method": "r²SCAN", "program": "dft", "energy_above_hull_meV_per_atom": 0, "magnetic_order": "none"}, "run_times": {"this_property": ["r²SCAN relaxation in a fixed cell for the elastic constants, 9 runs (20 atoms, 90 k-points): from 8 s (2 steps) to 22 s (4 steps) on 16 vCPUs (AMD EPYC), summing to 2.3 min."]}}